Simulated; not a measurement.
{"formula": "Na5Ce3O8", "space_group": "R-3m", "property": "relaxed structure and formation energy", "method": {"name": "r²SCAN+U (U = 1 eV on Ce)", "program": "dft", "known_error": "On oxides and halides of Ce and uranium in our tests, it missed measured formation enthalpies by 0.04 eV per atom on average."}, "notes": ["A learned potential took the relaxation's first steps, and DFT finished it. No distortion of lower symmetry was looked for, except any that an order of spins or orbitals brings, so the crystal may be unstable against one.", "The hull is built from a list of measured and predicted phases of these elements, in the same method. Most of those were relaxed by a learned potential and then loosely by DFT, which in a few left the potential's cell as it was.", "The energies of the metals with a U, and of O₂, F₂ and Cl₂, each have a shift that is fitted to measured formation enthalpies.", "A label such as Na1 counts that element's sites, in the structure's order.", "The formation energy is relative to bcc Na, Ce's fitted energy and O₂'s fitted energy.", "Our list of phases has no other structure of this formula, so none was compared.", "r²SCAN+U can choose the wrong magnetic order, or give one to a crystal that really has none.", "The moment on Ce is the spin alone, without the orbital moment, which opposes the spin and is usually larger."], "caution": "Some of these results are doubtful; see the notes after them.", "structure": {"cell": {"a": 7, "c": 16.446}, "sites": [["Na", "3a", 0, 0, 0], ["Na", "3b", 0, 0, 0.5], ["Na", "9d", 0.5, 0, 0.5], ["Ce", "9e", 0.5, 0, 0], ["O", "6c", 0, 0, 0.2585], ["O", "18h", 0.1545, 0.8455, 0.595]], "relaxed_in": "r²SCAN+U (U = 1 eV on Ce)", "before_relaxation": {"source": "a calculated one from the Alexandria database", "space_group": "R-3m", "cell": {"a": 7.05, "c": 16.674}, "sites": [["Na", "3a", 0, 0, 0], ["Na", "3b", 0, 0, 0.5], ["Na", "9d", 0.5, 0, 0.5], ["Ce", "9e", 0.5, 0, 0], ["O", "6c", 0, 0, 0.2595], ["O", "18h", 0.1537, 0.8463, 0.5959]]}}, "values": {"formation_energy_eV_per_atom": -2.76, "energy_above_hull_meV_per_atom": 32, "band_gap_eV": 0.0, "states_at_fermi_level_per_eV_per_atom": 0.58, "unenhanced_sommerfeld_coefficient_mJ_per_K2_per_mol_of_atoms": 1.37, "density_g_per_cm3": 4.73, "volume_Å3_per_atom": 14.54, "magnetic_order": "ferromagnetic", "kind_of_order_is_decided_in_this_method": false, "net_moment_μB_per_formula_unit": 1.0, "dimensions_of_bonding": 3, "is_polar": false, "nearest_neighbours_Å": {"Ce–O": 2.28, "Na–O": 2.44}, "neighbours": {"Na1": "6 O at 2.47 Å [NaO₆ octahedron, angles 81 to 99°]", "Na2": "6 O at 2.44 Å [NaO₆ octahedron, angles 83 to 97°]", "Na3": "6 O (2 at 2.52 and 4 at 2.62 Å) [NaO₆ octahedron, angles 86 to 94°]", "Ce": "6 O (4 at 2.28 and 2 at 2.37 Å) [CeO₆ octahedron, angles 82 to 98°]", "O1": "3 Ce at 2.37 Å and 3 Na at 2.52 Å", "O2": "2 Ce at 2.28 Å and 4 Na (1 at 2.44, 1 at 2.47 and 2 at 2.62 Å)"}, "shortest_distances_of_other_pairs_Å": {"Na–Na": 3.41, "Na–Ce": 3.41, "Ce–Ce": 3.5}, "lowest_mixture_of_other_formulas": [{"formula": "Na2CeO3", "space_group": "C2/c", "share_of_atoms": 0.75, "formation_energy_eV_per_atom": -2.722, "structure_is_from": "the Materials Project"}, {"formula": "NaCeO2", "space_group": "I4_1/amd", "share_of_atoms": 0.25, "formation_energy_eV_per_atom": -2.999, "structure_is_from": "the Materials Project"}], "energy_above_that_mixture_meV_per_atom": 32}, "notes_on_the_results": {"notes": ["The states at the Fermi level are averaged over about 0.1 eV. Its bands overlap so little that this average may be what gives it most of them, so they and the Sommerfeld coefficient are only rough.", "Through their 6 O, Na1 and Na2 each share edges with 6 Na and 6 Ce, and corners with 6 Na (Na–O–Na 169°). Through its 6 O, Na3 shares edges with 8 Na and 4 Ce, and corners with 6 Ce. Through its 6 O, Ce shares edges with 8 Na and 4 Ce, and corners with 6 Na.", "The relaxed crystal is itself among the listed phases, one from Alexandria.", "The magnetic order is undecided, since the lowest states are too close to rank with confidence.", "Occupations of the f shells' natural orbitals, out of 1 for each spin, with U = 1 eV on Ce: Ce, majority 0.33, 0.10, 0.09, 0.06, 0.03 × 2, 0.02 and minority 0.09, 0.08, 0.05, 0.03, 0.02 × 2, 0.00.", "The electrons with a U may settle in several states, and this is the lowest that a search found in this cell.", "Any gap is under 0.05 eV, as the valence and conduction bands touch or nearly do. They are at most 0.01 eV apart.", "The crystal comes out as a metal with its U, which suits insulators: a U favours moments, and an order of charges or orbitals that would open a gap can be missed."]}, "run_times": {"relaxation_and_ground_state": ["The learned potential PET-MAD, first guess at the structure, which DFT may not use (16 atoms): 13 s on 4 vCPUs (Intel Xeon).", "r²SCAN+U single point, 8 runs (16 atoms): from 12 s (3×3×3 k-mesh, spin-polarised, light settings) to 50 s (50 k-points, spin-polarised) on 4 vCPUs, summing to 4.4 min.", "r²SCAN+U single point, 8 runs (spin-polarised): from 17 s (32 atoms, 49 k-points, light settings) to 7.8 min (32 atoms, 64 k-points, light settings) on 16 vCPUs, summing to 13 min.", "r²SCAN+U search for the lowest filling of the orbitals, 2 runs (16 atoms, 16 k-points, spin-polarised, light settings): 19 to 49 s each on 4 vCPUs.", "r²SCAN+U relaxation (16 atoms, 243 k-points, spin-polarised, 6 steps): 73 s on 16 vCPUs (Intel Xeon).", "r²SCAN+U single point with band energies, 2 runs (16 atoms, 484 k-points, spin-polarised): 21 s (bands at 12 k-points) and 30 s (bands at 112 k-points) on 16 vCPUs (AMD EPYC).", "Together these used 4.5 vCPU-hours."]}}